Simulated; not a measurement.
{"formula": "CaLu2O4", "space_group": "Pnma", "property": "point defect", "of": {"defect": "interstitial H"}, "method": {"name": "DD-RSH-CAM supercell at one k-point, with the atoms held where r²SCAN left them after a search in PBEsol, and corrected for its size", "program": "VASP 6.6.1, with our DFT code for the band gap and the permittivities, and pydefect 0.10.1 for the correction", "known_error": "Hydrogen's levels were 0.13 eV from measured ones on average in eight semiconductors, though in wide gaps it came out deep where a shallow state is also seen."}, "notes": ["Charges from +1 to −1 were calculated, in a supercell of 84 atoms whose images lie 9.7 Å apart. There, at one mean-value k-point, away from Γ, VASP relaxed twelve defect structures with PBEsol, and then, with r²SCAN, the best at each charge that the defect held. A relaxation stops, often at its first step in the second functional, once it is predicted to gain under 4 meV more in the first or 8 meV in the second, and that gain is counted. One that runs out of steps may have up to 50 meV left. The size correction (after Kumagai and Oba) uses a static permittivity of 18 to 48 by axis.", "Only its likeliest places were calculated, so a lower one may have been missed. Only the nearest neighbours are listed, so longer bonds may be left out.", "In our tests on nine oxides of Zn, Cd or main-group metals, DD-RSH-CAM's gap was always wider than the measured one, by 0.7 eV on average. So this gap may be too wide, and levels may lie nearer one edge or both than is given.", "The remaining notes are on the crystal's structure and ground state.", "The gap in r²SCAN is typically 20 to 30% too narrow, by our tests."], "caution": "Some of these results are doubtful; see the notes after them.", "values": {"host_band_gap_eV": 6.85, "stable_charges": null, "transition_levels": [{"charges": "+1/-1", "above_valence_band_eV": null, "below_conduction_band_eV": null}]}, "structure": {"cell": {"a": 9.692, "b": 3.285, "c": 11.549}, "sites": [["Ca", "4c", 0.2454, 0.25, 0.1489], ["Lu", "4c", 0.0769, 0.25, 0.8895], ["Lu", "4c", 0.0786, 0.25, 0.3876], ["O", "4c", 0.0781, 0.25, 0.5801], ["O", "4c", 0.2866, 0.25, 0.8185], ["O", "4c", 0.3685, 0.25, 0.5214], ["O", "4c", 0.491, 0.25, 0.2858]], "relaxed_in": "r²SCAN", "starting_structure": "a measured one from the Crystallography Open Database"}, "ground_state": {"method": "r²SCAN", "program": "our DFT code", "energy_above_hull_meV_per_atom": 32, "magnetic_order": "none"}, "notes_on_the_results": {"notes": ["VASP then ran DD-RSH-CAM on two of the defect's structures and on the perfect cell, with the atoms held. Those are the states that were stable in r²SCAN or might become so, and the hybrid hasn't tested any other charge. The valence-band top is the perfect cell's highest level, moved by r²SCAN's step from its k-point to the true top, and the gap of 6.9 eV is DD-RSH-CAM's by our DFT code. DD-RSH-CAM's share of exact exchange falls from 100% at short range to 25% at long range, which is the inverse of the crystal's electronic permittivity, and is half way between at 0.3 Å.", "As the Fermi level rises through the gap, the defect's charge seems to go from +1 to −1. (+1/−1) isn't settled: at a charge of 0, the search for a trapped electron found only one that has at most a quarter of its orbital on any one atom, and whose depth this method can't give. Such a carrier can still be a small polaron that one atom shares with its neighbours. By r²SCAN or r²SCAN+rVV10, with the self-interaction taken out, most that we examined had over two thirds of their orbital on seven atoms. Whatever that state's energy, the charges +1 and −1 cross 4.49 eV above the valence-band top and 2.37 eV below the conduction-band bottom, so the donor level is at least that deep. The charge of −1 may not be stable at all, since the state at a charge of 0 may lie lower.", "Counting from the valence-band top, the study from r²SCAN's energies, in HSE06's gap of 5.3 eV, has (+1/−1) unsettled at 3.31 eV.", "At a charge of +1, it has 1 O at 1.03 Å. At a charge of −1, it has 1 Ca at 2.08 Å, 3 Lu at 2.11 to 2.30 Å and 5 O at 2.21 to 2.51 Å."]}, "run_times": {"this_property": ["Our DFT code, r²SCAN DFPT permittivity and Born charges with their ground state (28 atoms, 24 k-points, further k-points of its own for the field's response): 27 s on 16 vCPUs (AMD EPYC).", "Our DFT code, RPA@r²SCAN dielectric matrix at one q-point with its ground state (28 atoms, 3 k-points, 1,534 empty bands, 150 eV screening cutoff): 67 s on 16 vCPUs (Intel Xeon).", "Our DFT code, DD-RSH-CAM single point (28 atoms, 12 k-points): 2.0 min on 16 vCPUs (AMD EPYC).", "Our DFT code, r²SCAN single point (28 atoms, 24 k-points): 21 s on 4 vCPUs (Intel Xeon 6975P-C).", "Our DFT code, HSE06 single point (28 atoms, 12 k-points): 70 s on 16 vCPUs (Intel Xeon).", "Our DFT code, r²SCAN single point with band energies (28 atoms, 81 k-points, bands at 4 k-points): 30 s on 4 vCPUs (Intel Xeon 6975P-C).", "Our DFT code, r²SCAN DFPT Γ-point phonons, permittivity and Born charges with their ground state (28 atoms, 24 k-points, further k-points of its own for the field's response): 1.8 min on 16 vCPUs (AMD EPYC).", "pydefect, finite-size charge corrections, 20 runs: 2 to 7 s each on 4 vCPUs, summing to 59 s.", "Its runs, timed or not, include those on the perfect crystal, and the semilocal search for the defect's structures."]}}